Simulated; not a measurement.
{"formula": "SmSI", "space_group": "R-3m", "property": "band gap under pressure", "method": {"name": "r²SCAN+rVV10, from cells of slightly less and more volume with the shape and atoms relaxed, at 0 K", "program": "our DFT code", "known_error": "In our tests of r²SCAN on nine mostly stiff crystals without moments, the gap's dE/d ln V was on average 1.0 eV from the measured one and its dE/dP 7 meV per GPa, though a soft crystal's error per GPa can be many times that; none of those tests used our PAW files with 4f in the core."}, "notes": ["Its molecules, chains or layers are only weakly bound to one another, so the modulus, and any slope per GPa, is rough.", "With 4f held in the core, the band edges are those of the other electrons, and the real crystal may have a 4f level between them.", "The slopes leave out spin–orbit coupling, which can change them.", "The remaining notes are on the crystal's structure and ground state.", "Sm is calculated as trivalent, with its 4f electrons held in the core, so their moment and levels are left out. Its PAW file is pslibrary's, regenerated with an added f projector that was set by agreement with VASP.", "Sm's empty 4f level may really lie below the conduction band, and narrow the gap.", "The gap in r²SCAN+rVV10 is usually too narrow, unless a real 4f level lies inside it.", "With spin–orbit coupling a gap in r²SCAN+rVV10 is usually too narrow, so it needn't be nearer the real one than the gap without.", "The ground state's values with spin–orbit coupling are our DFT code's without it, plus the changes that VASP finds in r²SCAN, since our DFT code can't add it with our PAW files that hold 4f electrons in the core."], "caution": "The crystal's structure or ground state is in some doubt; see the notes after the results.", "values": {"gap_slope_with_pressure_meV_per_GPa": -68.8, "gap_slope_with_log_volume_eV": 1.61, "least_direct_gap_slope_with_log_volume_eV": 2.1, "hydrostatic_bulk_modulus_GPa": 23.4}, "structure": {"cell": {"a": 4.552, "c": 32.735}, "sites": [["Sm", "6c", 0, 0, 0.1119], ["S", "6c", 0, 0, 0.1982], ["I", "6c", 0, 0, 0.3842]], "relaxed_in": "r²SCAN+rVV10", "starting_structure": "a measured one from the Crystallography Open Database"}, "ground_state": {"method": "r²SCAN+rVV10", "program": "our DFT code", "energy_above_hull_meV_per_atom": 0, "band_gap_eV": 2.68, "band_gap_with_spin_orbit_eV": 2.58, "magnetic_order_without_4f_moments": "none"}, "notes_on_the_results": {"notes": ["With 2% less and more volume (steps of 0.02 in ln V), and the shape and atoms relaxed, the pressure changes by +0.53 and −0.41 GPa, which is a bulk modulus of 23.4 GPa. Each 1% of volume changes a by 0.16% and c by 0.67%.", "The r²SCAN+rVV10 gap changes by −32 meV when squeezed and by +33 meV when stretched, so dE/d ln V is 1.61 eV and dE/dP is −68.8 meV per GPa.", "The least direct gap changes by −42 meV when squeezed and by +42 meV when stretched, so its dE/d ln V is 2.10 eV and its dE/dP is −89.4 meV per GPa.", "The remaining notes are on the crystal's structure and ground state.", "The ground state's band edges weren't searched for again with spin–orbit coupling, so its gap with that may be too wide."]}, "run_times": {"this_property": ["Our DFT code, r²SCAN+rVV10 relaxation in a fixed cell, 7 runs (6 atoms, 242 k-points): from 6 s (2 steps) to 13 s (5 steps) on 16 vCPUs (AMD EPYC), summing to 70 s.", "Our DFT code, r²SCAN+rVV10 single point with band energies, 3 runs (6 atoms, 50 k-points, bands at 27 k-points): 5 to 9 s each on 4 vCPUs (AMD EPYC), summing to 23 s.", "Together these used 20 vCPU-minutes."]}}